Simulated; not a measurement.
{"material": "amorphous Al₀.₉La₀.₁O₁.₅ on monolayer MoS₂", "family": "amorphous insulators on monolayer channels", "design": {"channel": "MoS2", "host": "Al", "guest": "La", "share": 0.1, "nitrogen": 0}, "what": "one cell of amorphous Al₀.₉La₀.₁O₁.₅", "formula": "Al43La5O72", "method": "Quenched from the melt with the learned potential PET-MAD, which also gave the vibrations, and relaxed with its cell in r²SCAN (our DFT code). The gap with vibrations is from one snapshot, so its difference from the gap at rest is noisy. A gap is at Γ. It passes over one filled level for every 20 anions, and up to as many empty ones that are spread over fewer than ten atoms. Our DFT code is version 0.2.0, and VASP is version 6.6.1, in our patched build r10. PET-MAD gives forces in two ways, as the gradient of its energy and by a quicker direct prediction, which needn't agree with it. This cell was quenched with the gradient, and the glasses in the method's own check against measurements with the direct forces. The optical permittivity is from r²SCAN in VASP.", "check_against_measurements": {"summary": "This method failed its check, against 20 barriers for holes by photoemission on MoS₂ and WS₂ of one or more layers. A change of insulator was 1.31 eV off (root mean square), where 0.5 was allowed and predicting no change gives 1.28. The values were 1.0 eV off, and the worst, one each of TiO₂ and ZnO, 2.5 eV. Three changes of channel on silica were 0.95 eV off, against 0.57. Six conduction edges by internal photoemission were from 0.4 eV too low to 1.4 eV too high. These figures are from before hydrogen was tethered to the anions in the melt. The channel's gap, which the barrier for electrons subtracts, is unchecked, as are the density, the permittivity and the bonds.", "properties": {}}, "caveats": ["By our own rule, a cell is partly crystallised if its cations' strongest Bragg peak is over half a perfect crystal's. Glassy ones have 0.15 to 0.4 of it, and some lie between.", "The hybrid's gaps of these glasses can miss those of real films by about 2 eV either way. Silica's is 9.9 eV against a measured 8.9 (Afanas'ev and Stesmans, 2000)."], "quench_ps": 13.8, "partly_crystallised": false, "density_g_cm3": 3.311, "optical_permittivity_zz": 2.749, "gap_ev": {"r2scan": 4.46, "hse06": 5.512, "dielectric_dependent_pbe0": 7.359, "dielectric_dependent_pbe0_with_vibrations": 7.039}, "cations": {"Al": {"anions_around": 4.442, "median_bond_angstrom": 1.802}, "La": {"anions_around": 6.8, "median_bond_angstrom": 2.524}}, "largest_force_left_ev_angstrom": 0.025, "structure_from_learned_potential": {"lattice_angstrom": [[11.439, 0.0, 0.0], [0.0, 11.439, 0.0], [0.0, 0.0, 11.439]], "sites_fractional": [["O", 0.3164, 0.0009, 0.5332], ["O", 0.2778, 0.2222, 0.3811], ["O", 0.3124, 0.7701, 0.4378], ["O", 0.1547, 0.8714, 0.9061], ["O", 0.6721, 0.5424, 0.2608], ["Al", 0.9951, 0.9793, 0.4645], ["Al", 0.4814, 0.1969, 0.647], ["O", 0.6941, 0.8107, 0.9334], ["O", 0.5214, 0.7243, 0.2856], ["La", 0.0819, 0.7999, 0.1976], ["O", 0.5747, 0.2782, 0.5515], ["O", 0.7661, 0.8826, 0.7038], ["Al", 0.8785, 0.6396, 0.4632], ["O", 0.0884, 0.2088, 0.2282], ["Al", 0.6978, 0.3459, 0.969], ["O", 0.7124, 0.4241, 0.8137], ["Al", 0.6546, 0.6447, 0.6015], ["O", 0.121, 0.4128, 0.6057], ["O", 0.1399, 0.4216, 0.3786], ["Al", 0.3316, 0.7269, 0.9934], ["Al", 0.1402, 0.3095, 0.7142], ["La", 0.8611, 0.1958, 0.2346], ["Al", 0.6753, 0.6964, 0.2996], ["Al", 0.8048, 0.0157, 0.6261], ["Al", 0.386, 0.1093, 0.2983], ["O", 0.7255, 0.3231, 0.3813], ["O", 0.759, 0.656, 0.7177], ["O", 0.2573, 0.0029, 0.2922], ["Al", 0.137, 0.7493, 0.8019], ["O", 0.5504, 0.2702, 0.766], ["La", 0.3009, 0.9962, 0.0303], ["O", 0.5913, 0.5017, 0.6252], ["O", 0.9972, 0.2592, 0.7493], ["Al", 0.7377, 0.9497, 0.846], ["O", 0.7245, 0.6671, 0.4617], ["Al", 0.8631, 0.3353, 0.7661], ["La", 0.4024, 0.8827, 0.6907], ["O", 0.7082, 0.0991, 0.3158], ["O", 0.272, 0.8016, 0.1138], ["O", 0.5924, 0.2331, 0.9957], ["Al", 0.8693, 0.7689, 0.698], ["Al", 0.5348, 0.1448, 0.8641], ["Al", 0.4611, 0.5672, 0.6819], ["Al", 0.7369, 0.9731, 0.4008], ["O", 0.518, 0.9116, 0.1117], ["Al", 0.7989, 0.552, 0.8242], ["O", 0.245, 0.6592, 0.8871], ["O", 0.6119, 0.483, 0.0077], ["O", 0.9481, 0.6934, 0.5904], ["O", 0.1137, 0.013, 0.1221], ["Al", 0.7217, 0.549, 0.1017], ["O", 0.1428, 0.6108, 0.4907], ["Al", 0.8488, 0.3554, 0.4848], ["Al", 0.9993, 0.904, 0.922], ["Al", 0.1083, 0.2706, 0.3718], ["O", 0.9521, 0.2782, 0.4049], ["O", 0.458, 0.9667, 0.3431], ["O", 0.9623, 0.0407, 0.6102], ["O", 0.4121, 0.6133, 0.0606], ["O", 0.9535, 0.6441, 0.3315], ["Al", 0.3229, 0.9169, 0.4046], ["Al", 0.2537, 0.5365, 0.7879], ["O", 0.8485, 0.971, 0.9515], ["Al", 0.1801, 0.7607, 0.5231], ["O", 0.114, 0.5999, 0.7402], ["O", 0.7583, 0.3821, 0.1275], ["O", 0.8493, 0.9185, 0.4871], ["O", 0.7898, 0.3193, 0.6257], ["O", 0.6914, 0.0671, 0.5273], ["O", 0.487, 0.0612, 0.7094], ["Al", 0.0834, 0.562, 0.3503], ["O", 0.9202, 0.4819, 0.7572], ["O", 0.1101, 0.1138, 0.4422], ["O", 0.9753, 0.7954, 0.8038], ["Al", 0.0804, 0.1585, 0.0773], ["Al", 0.0138, 0.5398, 0.6384], ["O", 0.3657, 0.4517, 0.4323], ["O", 0.9548, 0.7993, 0.0405], ["Al", 0.234, 0.4821, 0.5164], ["O", 0.5195, 0.7084, 0.6439], ["O", 0.7426, 0.7015, 0.1508], ["O", 0.1731, 0.1614, 0.6715], ["O", 0.1861, 0.2081, 0.9903], ["O", 0.0198, 0.0552, 0.8609], ["Al", 0.8098, 0.7514, 0.0215], ["Al", 0.4639, 0.5007, 0.9728], ["O", 0.0976, 0.8647, 0.4459], ["Al", 0.1138, 0.0597, 0.2802], ["Al", 0.5587, 0.876, 0.973], ["Al", 0.6382, 0.1873, 0.434], ["Al", 0.4781, 0.2684, 0.1], ["O", 0.908, 0.4946, 0.5127], ["O", 0.3853, 0.1529, 0.9004], ["O", 0.4925, 0.1919, 0.3782], ["Al", 0.4028, 0.3036, 0.4412], ["Al", 0.6596, 0.3934, 0.2565], ["O", 0.6837, 0.8593, 0.316], ["O", 0.391, 0.3675, 0.0111], ["Al", 0.8794, 0.1213, 0.9109], ["O", 0.2116, 0.8006, 0.6701], ["O", 0.8112, 0.5979, 0.9703], ["O", 0.5994, 0.0055, 0.8962], ["O", 0.3526, 0.2466, 0.5814], ["O", 0.7919, 0.086, 0.7699], ["Al", 0.2988, 0.2787, 0.9237], ["Al", 0.2437, 0.1357, 0.5312], ["O", 0.4227, 0.8304, 0.9111], ["O", 0.5204, 0.3564, 0.2171], ["O", 0.9334, 0.1663, 0.0527], ["Al", 0.5403, 0.875, 0.2545], ["O", 0.3177, 0.5383, 0.6403], ["O", 0.9697, 0.0086, 0.3085], ["Al", 0.6429, 0.361, 0.675], ["Al", 0.0366, 0.1094, 0.7216], ["La", 0.3685, 0.6013, 0.2667], ["O", 0.2338, 0.3767, 0.8176], ["O", 0.1702, 0.6217, 0.2417], ["O", 0.4263, 0.5305, 0.8269], ["O", 0.818, 0.2681, 0.9007], ["O", 0.3984, 0.1483, 0.1518]]}, "structure_after_r2scan": {"lattice_angstrom": [[11.787, 0.167, 0.02], [0.167, 11.437, -0.077], [0.02, -0.077, 11.189]], "sites_fractional": [["O", 0.3088, 0.0069, 0.5353], ["O", 0.3016, 0.217, 0.3768], ["O", 0.3162, 0.7763, 0.4504], ["O", 0.1301, 0.853, 0.9345], ["O", 0.6704, 0.5376, 0.2658], ["Al", 0.9868, 0.9616, 0.4588], ["Al", 0.4842, 0.1966, 0.6453], ["O", 0.6976, 0.8149, 0.9338], ["O", 0.5192, 0.7207, 0.2915], ["La", 0.0953, 0.8068, 0.1649], ["O", 0.5744, 0.2791, 0.55], ["O", 0.7703, 0.8841, 0.7026], ["Al", 0.8762, 0.6303, 0.4631], ["O", 0.0875, 0.2194, 0.2245], ["Al", 0.6947, 0.3428, 0.9687], ["O", 0.7111, 0.4232, 0.8126], ["Al", 0.6505, 0.6417, 0.6044], ["O", 0.12, 0.4156, 0.608], ["O", 0.1389, 0.4271, 0.3763], ["Al", 0.3439, 0.7281, 0.9893], ["Al", 0.1355, 0.3118, 0.72], ["La", 0.8625, 0.1898, 0.2264], ["Al", 0.6695, 0.692, 0.3066], ["Al", 0.8091, 0.0155, 0.6242], ["Al", 0.3941, 0.1087, 0.3027], ["O", 0.723, 0.3186, 0.3817], ["O", 0.7549, 0.6556, 0.7193], ["O", 0.2592, 0.007, 0.2909], ["Al", 0.1316, 0.7462, 0.8098], ["O", 0.5548, 0.267, 0.7671], ["La", 0.3093, 0.003, 0.0392], ["O", 0.5896, 0.5, 0.625], ["O", 0.9952, 0.2586, 0.7478], ["Al", 0.7389, 0.955, 0.8473], ["O", 0.7245, 0.6631, 0.4649], ["Al", 0.8605, 0.3339, 0.7656], ["La", 0.3985, 0.8844, 0.683], ["O", 0.7165, 0.0942, 0.31], ["O", 0.2877, 0.8076, 0.112], ["O", 0.5925, 0.2327, 0.9975], ["Al", 0.8649, 0.7639, 0.6988], ["Al", 0.5357, 0.1445, 0.8648], ["Al", 0.4574, 0.5649, 0.6785], ["Al", 0.736, 0.9689, 0.3983], ["O", 0.5192, 0.9093, 0.1124], ["Al", 0.7928, 0.5496, 0.8257], ["O", 0.2529, 0.664, 0.8849], ["O", 0.6088, 0.481, 0.0084], ["O", 0.9453, 0.6846, 0.5924], ["O", 0.1221, 0.0215, 0.123], ["Al", 0.7152, 0.5455, 0.1047], ["O", 0.1507, 0.6161, 0.4872], ["Al", 0.8406, 0.3558, 0.4835], ["Al", 0.9838, 0.9009, 0.9208], ["Al", 0.0892, 0.2855, 0.3702], ["O", 0.9415, 0.2863, 0.3946], ["O", 0.4533, 0.9629, 0.3475], ["O", 0.9609, 0.044, 0.5971], ["O", 0.415, 0.612, 0.0615], ["O", 0.9528, 0.6343, 0.3319], ["Al", 0.319, 0.9201, 0.405], ["Al", 0.2535, 0.5367, 0.7889], ["O", 0.8463, 0.9803, 0.9537], ["Al", 0.1833, 0.7631, 0.5278], ["O", 0.1105, 0.5967, 0.7498], ["O", 0.7523, 0.3759, 0.127], ["O", 0.8486, 0.9088, 0.4795], ["O", 0.7863, 0.315, 0.6249], ["O", 0.6979, 0.0666, 0.5261], ["O", 0.4889, 0.0591, 0.7048], ["Al", 0.0885, 0.572, 0.3456], ["O", 0.916, 0.4799, 0.7633], ["O", 0.1204, 0.1466, 0.4403], ["O", 0.9705, 0.7928, 0.8015], ["Al", 0.0865, 0.1644, 0.0736], ["Al", 0.0092, 0.5373, 0.6472], ["O", 0.3628, 0.4497, 0.43], ["O", 0.9364, 0.7998, 0.0442], ["Al", 0.2322, 0.4818, 0.5151], ["O", 0.5155, 0.7053, 0.6436], ["O", 0.7302, 0.6981, 0.1551], ["O", 0.1744, 0.1662, 0.6722], ["O", 0.1921, 0.207, 0.9854], ["O", 0.0157, 0.0449, 0.8462], ["Al", 0.801, 0.7463, 0.0281], ["Al", 0.4646, 0.4957, 0.9732], ["O", 0.1013, 0.864, 0.447], ["Al", 0.1208, 0.0728, 0.2866], ["Al", 0.5615, 0.8775, 0.9697], ["Al", 0.6443, 0.1854, 0.4319], ["Al", 0.4801, 0.2676, 0.1033], ["O", 0.9016, 0.4886, 0.5203], ["O", 0.3903, 0.154, 0.9008], ["O", 0.5056, 0.1847, 0.3763], ["Al", 0.4136, 0.3026, 0.4377], ["Al", 0.6564, 0.3895, 0.2581], ["O", 0.6745, 0.8553, 0.3228], ["O", 0.392, 0.3662, 0.0141], ["Al", 0.8842, 0.123, 0.903], ["O", 0.2051, 0.8036, 0.6798], ["O", 0.8038, 0.5932, 0.9752], ["O", 0.6019, 0.0071, 0.8964], ["O", 0.3583, 0.2522, 0.5838], ["O", 0.7926, 0.0877, 0.7673], ["Al", 0.3019, 0.2794, 0.9238], ["Al", 0.2501, 0.1504, 0.5267], ["O", 0.4287, 0.8324, 0.9065], ["O", 0.5194, 0.3576, 0.2227], ["O", 0.9454, 0.1704, 0.0426], ["Al", 0.5368, 0.8701, 0.2579], ["O", 0.3153, 0.5408, 0.6396], ["O", 0.9821, 0.0184, 0.3122], ["Al", 0.6419, 0.3586, 0.6755], ["Al", 0.0403, 0.1089, 0.7097], ["La", 0.3679, 0.6029, 0.2711], ["O", 0.2319, 0.3789, 0.8209], ["O", 0.1746, 0.6304, 0.2371], ["O", 0.4262, 0.5237, 0.8254], ["O", 0.8156, 0.2672, 0.9008], ["O", 0.4072, 0.146, 0.1521]]}, "run_times": ["r²SCAN and HSE06 on the channel in our DFT code, 2 runs (3 to 12 atoms): 8 to 30 s each on 16 vCPUs (AMD EPYC, Intel Xeon).", "melt and quench of the film with PET-MAD, 16 runs (142 atoms): 2,081 to 4,354 s each on 4 vCPUs (AMD EPYC).", "relaxation of the sheet on the film with PET-MAD and D3, 16 runs (178 atoms): 449 to 817 s each on 4 vCPUs (AMD EPYC).", "r²SCAN+rVV10 relaxation of the stack in our DFT code, 16 runs (178 atoms): 58 to 168 s each on 16 vCPUs (AMD EPYC, Intel Xeon).", "melt, quench and vibrations of the glass with PET-MAD, on its energy's gradient, 6 runs (120 atoms): 4,517 to 4,738 s each on 4 vCPUs (AMD EPYC).", "r²SCAN relaxation of the glass in our DFT code, 6 runs (120 atoms): 116 to 325 s each on 16 vCPUs (AMD EPYC, Intel Xeon).", "levels of the glass in our DFT code, once with HSE06 and twice with dielectric-dependent PBE0, 6 runs (120 atoms): 191 to 395 s each on 16 vCPUs (AMD EPYC, Intel Xeon)."]}